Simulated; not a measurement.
{"formula": "SrCa2S3", "space_group": "P-3m1", "property": "relaxed structure and formation energy", "method": {"name": "r²SCAN", "program": "dft", "known_error": "On compounds other than oxides and halides in our tests, it missed measured formation enthalpies by 0.06 eV per atom and volumes by 1.6% on average. Its competing phases and elements may have used any of our builds. Put on one zero, their energies agreed within 0.13 meV per atom in nine of ten, but about one magnetic run in fifty ended in another state."}, "notes": ["A learned potential took the relaxation's first steps, and DFT finished it. No distortion of lower symmetry was looked for, except any that an order of spins or orbitals brings, so the crystal may be unstable against one.", "The hull is built from a list of measured and predicted phases of these elements, in the same method. Most of those were relaxed by a learned potential and then loosely by DFT, which in a few left the potential's cell as it was.", "A label such as S1 counts that element's sites, in the structure's order.", "The formation energy is relative to fcc Sr (ferromagnetic in r²SCAN, unlike the real metal; the moments lower that metal by about 8 meV per Sr atom), fcc Ca and orthorhombic S₈.", "Our list of phases has no other structure of this formula, so none was compared.", "The gap in r²SCAN is typically 20 to 30% too narrow, by our tests."], "structure": {"cell": {"a": 4.109, "c": 10.075}, "sites": [["Sr", "1a", 0, 0, 0], ["Ca", "2d", "1/3", "2/3", 0.339], ["S", "1b", 0, 0, 0.5], ["S", "2d", "1/3", "2/3", 0.8215]], "relaxed_in": "r²SCAN", "before_relaxation": {"source": "a calculated one from the Open Quantum Materials Database", "space_group": "P-3m1", "cell": {"a": 4.115, "c": 10.081}, "sites": [["Sr", "1a", 0, 0, 0], ["Ca", "2d", "1/3", "2/3", 0.339], ["S", "1b", 0, 0, 0.5], ["S", "2d", "1/3", "2/3", 0.8215]]}}, "values": {"formation_energy_eV_per_atom": -2.45, "energy_above_hull_meV_per_atom": 12, "cohesive_energy_eV_per_atom": 4.92, "band_gap_eV": 2.81, "gap_is_direct": false, "least_direct_gap_eV": 3.51, "density_g_per_cm3": 2.98, "volume_Å3_per_atom": 24.55, "magnetic_order": "none", "dimensions_of_bonding": 3, "is_polar": false, "nearest_neighbours_Å": {"Ca–S": 2.87, "Sr–S": 2.98}, "neighbours": {"Sr": "6 S at 2.98 Å [SrS₆ octahedron]", "Ca": "6 S at 2.87 Å [CaS₆ octahedron]", "S1": "6 Ca at 2.87 Å", "S2": "3 Ca at 2.87 Å and 3 Sr at 2.98 Å"}, "lowest_mixture_of_other_formulas": [{"formula": "CaS", "space_group": "Fm-3m", "share_of_atoms": 0.667, "formation_energy_eV_per_atom": -2.461, "structure_is_from": "the Materials Project"}, {"formula": "SrS", "space_group": "Fm-3m", "share_of_atoms": 0.333, "formation_energy_eV_per_atom": -2.464, "structure_is_from": "the Materials Project"}], "energy_above_that_mixture_meV_per_atom": 12}, "notes_on_the_results": {"notes": ["Through its 6 S, Sr shares edges with 6 Sr and 6 Ca, and corners with 6 Ca. Through its 6 S, Ca shares edges with 3 Sr and 9 Ca, and corners with 3 Sr and 3 Ca (Ca–S–Ca 180°).", "The relaxed crystal is itself among the listed phases, one from OQMD.", "No moments survive from a start with parallel spins.", "The band gap is indirect, from Γ to M. The least direct gap lies at M."]}, "run_times": {"relaxation_and_ground_state": ["The learned potential PET-MAD, first guess at the structure, which DFT may not use (6 atoms): 15 s on 4 vCPUs (AMD EPYC).", "r²SCAN single point, 2 runs (6 atoms): 7 s (72 k-points, spin-polarised) and 9 s (243 k-points) on 4 vCPUs (AMD EPYC).", "r²SCAN relaxation (6 atoms, 72 k-points, 4 steps): 8 s on 4 vCPUs (AMD EPYC).", "r²SCAN single point with band energies, 2 runs (6 atoms, 72 k-points): 6 s (bands at 11 k-points) and 9 s (bands at 58 k-points) on 4 vCPUs (AMD EPYC).", "Together these used 3.6 vCPU-minutes."]}}